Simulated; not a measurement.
{"formula": "ZrTa2B4", "space_group": "Immm", "property": "orbital make-up of the electronic states", "method": {"name": "r²SCAN, with Löwdin's projections of the states", "program": "our DFT code", "known_error": "In our tests on 61 crystals, our DFT code and VASP agreed within 0.05 eV on a centre and 1 point on a share nine times in ten, but another choice of orbitals often changes a share by 10 to 60% of itself, and typically moves a centre by 0.1 eV, or by 0.3 for an early metal's d and 0.7 for a metal's p."}, "notes": ["Our DFT code projects the states on free atoms' orbitals, made orthogonal by Löwdin's method, and our own script averages over energy, so counts and shares are approximate.", "A shell's centre is the mean energy of the middle 80% of its filled states, over all its element's atoms, and its marks are the means around their 10% and 90% points. Its count includes its share of the bonds, so a formally empty shell has one too.", "Energies are from the Fermi level, and states are counted down to −17 eV. A shell may have gaps between its marks, so its centre is a mean and needn't be a level. Weight in a distant band can pull a mark far out, and the centre too.", "Densities of states are of both spins, and are converged to about 5%, except beside narrow peaks and in dips. Those at the Fermi level are averaged over about 0.1 eV, so beside a steep edge they take in its tail.", "The rest of the states lies in shells that aren't named, such as most elements' outer s, or in no orbital, as between the atoms. Most metals' empty p shells aren't projected on, so their neighbours' counts and shares take in part of that weight.", "These states are calculated without spin–orbit coupling, which would split Ta 5d."], "structure": {"cell": {"a": 3.162, "b": 3.373, "c": 14.168}, "sites": [["Zr", "2a", 0, 0, 0], ["Ta", "4j", 0.5, 0, 0.1865], ["B", "4i", 0, 0, 0.4341], ["B", "4j", 0.5, 0, 0.3647]], "relaxed_in": "r²SCAN", "starting_structure": "a calculated one from the Alexandria database"}, "values": {"filled_shells": {"Zr 4d": {"electrons_per_atom": 3.0, "centre_eV": -3.98, "lower_mark_eV": -9.6, "upper_mark_eV": -1.2}, "Ta 5d": {"electrons_per_atom": 3.9, "centre_eV": -3.4, "lower_mark_eV": -7.6, "upper_mark_eV": -1.1}, "B 2p": {"electrons_per_atom": 2.5, "centre_eV": -4.84, "lower_mark_eV": -9.2, "upper_mark_eV": -2.5}}, "states_at_the_fermi_level_per_eV_per_atom": 0.14, "mean_states_per_eV_per_atom_in_ranges_from_the_fermi_level": {"−1.5 to 0 eV": 0.18, "−0.3 to 0 eV": 0.13, "0 to 0.3 eV": 0.17, "0 to 1.5 eV": 0.26}, "shares_at_the_fermi_level_percent": {"Ta 5d": 62, "B 2p": 20, "Zr 4d": 15, "the rest": 4}, "states_at_the_fermi_level_per_eV_per_atom_of_its_element": {"Zr 4d": 0.14, "Ta 5d": 0.3, "B 2p": 0.048}}, "ground_state": {"method": "r²SCAN", "program": "our DFT code", "energy_above_hull_meV_per_atom": 28, "magnetic_order": "none"}, "notes_on_the_results": {"notes": ["Within 1.5 eV of the Fermi level the density of states, per eV and atom and averaged over about 0.1 eV, is highest (0.34) at +0.95 eV. Within 1.5 eV of the Fermi level it is lowest (0.12) at −0.05 eV."]}, "run_times": {"this_property": ["Our DFT code, r²SCAN single point with density of states (7 atoms, 12×12×12 k-mesh, 21×21×21 k-mesh for the density of states): 24 s on 16 vCPUs (AMD EPYC)."]}}